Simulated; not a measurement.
{"formula": "Sc3Ir2CuAl3", "space_group": "P-62m", "property": "orbital make-up of the electronic states", "method": {"name": "r²SCAN, with Löwdin's projections of the states", "program": "our DFT code", "known_error": "In our tests on 61 crystals, our DFT code and VASP agreed within 0.05 eV on a centre and 1 point on a share nine times in ten, but another choice of orbitals often changes a share by 10 to 60% of itself, and typically moves a centre by 0.1 eV, or by 0.3 for an early metal's d and 0.7 for a metal's p."}, "notes": ["Our DFT code projects the states on free atoms' orbitals, made orthogonal by Löwdin's method, and our own script averages over energy, so counts and shares are approximate.", "A shell's centre is the mean energy of the middle 80% of its filled states, over all its element's atoms, and its marks are the means around their 10% and 90% points. Its count includes its share of the bonds, so a formally empty shell has one too.", "Energies are from the Fermi level, and states are counted down to −12 eV, or −17 for Sc 3d and Al 3p. A shell may have gaps between its marks, so its centre is a mean and needn't be a level. Weight in a distant band can pull a mark far out, and the centre too.", "Densities of states are of both spins, and are converged to about 5%, except beside narrow peaks and in dips. Those at the Fermi level are averaged over about 0.1 eV, so beside a steep edge they take in its tail.", "The rest of the states lies in shells that aren't named, such as most elements' outer s, or in no orbital, as between the atoms. Most metals' empty p shells aren't projected on, so their neighbours' counts and shares take in part of that weight.", "The d shell of Sc is wide enough to take in part of the neighbours' states, so its weight in the filled states and at the Fermi level can be too high.", "These states are calculated without spin–orbit coupling, which would split Ir 5d."], "values": {"filled_shells": {"Sc 3d": {"electrons_per_atom": 1.8, "centre_eV": -2.46, "lower_mark_eV": -5.0, "upper_mark_eV": -0.3}, "Ir 5d": {"electrons_per_atom": 8.2, "centre_eV": -2.91, "lower_mark_eV": -4.2, "upper_mark_eV": -1.4}, "Cu 3d": {"electrons_per_atom": 9.7, "centre_eV": -4.02, "lower_mark_eV": -4.7, "upper_mark_eV": -3.2}, "Al 3p": {"electrons_per_atom": 2.4, "centre_eV": -3.23, "lower_mark_eV": -6.5, "upper_mark_eV": -0.5}}, "states_at_the_fermi_level_per_eV_per_atom": 0.66, "mean_states_per_eV_per_atom_in_ranges_from_the_fermi_level": {"−1.5 to 0 eV": 0.48, "−0.3 to 0 eV": 0.55, "0 to 0.3 eV": 0.59, "0 to 1.5 eV": 0.48}, "shares_at_the_fermi_level_percent": {"Sc 3d": 38, "Al 3p": 28, "Ir 5d": 17, "Cu 3d": 2, "the rest": 16}, "states_at_the_fermi_level_per_eV_per_atom_of_its_element": {"Sc 3d": 0.75, "Ir 5d": 0.5, "Cu 3d": 0.11, "Al 3p": 0.56}}, "structure": {"cell": {"a": 6.892, "c": 3.662}, "sites": [["Sc", "3f", 0.4108, 0, 0], ["Ir", "2d", "1/3", "2/3", 0.5], ["Cu", "1a", 0, 0, 0], ["Al", "3g", 0.7517, 0, 0.5]], "relaxed_in": "r²SCAN", "starting_structure": "a calculated one from the Open Quantum Materials Database"}, "ground_state": {"method": "r²SCAN", "program": "our DFT code", "energy_above_hull_meV_per_atom": 94, "magnetic_order": "none"}, "notes_on_the_results": {"notes": ["Within 1.5 eV of the Fermi level the density of states, per eV and atom and averaged over about 0.1 eV, is highest (0.66) at the Fermi level. Within 1.5 eV of the Fermi level it is lowest (0.30) at −1.35 eV."]}, "run_times": {"this_property": ["Our DFT code, r²SCAN single point with density of states (9 atoms, 360 k-points, 2,178-point k-mesh for the density of states): 83 s on 4 vCPUs (Intel Xeon)."]}}